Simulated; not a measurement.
{"material": "Be(0001) on TiO₂(110) (rutile structure)", "family": "metal films on ceramics with which they would react", "design": {"metal": "Be(0001)", "substrate": "TiO2(110)"}, "interface": "Be(0001) on TiO₂(110) (rutile structure)", "metal_structure": "hcp", "model": "A clean film on a clean face, at 0 K. It is strained to a common cell with at least six of its atoms to a layer, and never to a smaller one or a multiple of that, even where the two lattices match, so it usually meets the face at many different sites. The work of adhesion is the work to part them, or twice the metal's surface energy if that is less. The contact angle follows from it by the Young–Dupré equation.", "method": "r²SCAN+rVV10 with PAW, in the DFT code. The film was then moved to slabs of six and of seven layers, relaxed beforehand in the face's smallest cell. The work to part is the mean on those two, and the DFT structure and the distances are on seven layers. The ceramic's surface energy is the mean for slabs of six and of seven layers, which give 0.87 and 0.96 J/m², by r²SCAN+rVV10, with its own PAW datasets and a smooth cutoff centred on 540 eV. Those two had every atom free, 0.05 eV of smearing and a dipole correction. Each material's crystal, the ceramic's surface energy, the metal's and an insulator's band edges were calculated once beforehand, and aren't among this design's timed runs. The crystals and edges are from the DFT code, and a surface energy whose method isn't given above is from the DFT code.", "check_against_measurements": {"summary": "This method failed its check. On 45 pairs that would react, changes in the work of adhesion were 1.3 J/m² from those of liquid drops, mostly read at second hand, where 0.45 was allowed and predicting none gives 0.94. Under half of the large changes had the right sign. The drops' works were divided by 0.78, for temperature. A real drop lies on the products of its reaction, while this film lies on the unreacted crystal. The angle was not scored, and the height and any barrier are unchecked.", "properties": {}}, "warnings": ["There is no Hubbard U, and no spin unless the metal is a magnet, so electrons that pass to the oxide's cations are poorly described."], "caution": "Some of these results are doubtful; see the notes after them.", "work_of_adhesion_J_per_m2": 1.2, "work_to_part_J_per_m2": 1.2, "work_to_part_before_sides_relax_J_per_m2": null, "work_to_part_by_PET_MAD_J_per_m2": null, "given_back_as_sides_relax_J_per_m2": null, "contact_angle_degrees": 114, "metal_surface_energy_J_per_m2": 1.99, "ceramic_surface_energy_mean_of_both_faces_J_per_m2": 0.91, "first_layer_above_highest_ceramic_atom_angstrom": 0.93, "first_layer_to_nearest_ceramic_atom": {"Be–O": {"least_angstrom": 1.6, "mean_angstrom": 2.18, "film_atoms": 17, "film_atoms_near_the_least": 10, "near_means_within_angstrom": 0.35}, "Be–Ti": {"least_angstrom": 2.49, "mean_angstrom": 3.05, "film_atoms": 17, "film_atoms_near_the_least": 3, "near_means_within_angstrom": 0.35}}, "in_the_top_angstrom_of_a_cell_of_the_bare_face": "1 O", "area_angstrom2": 76.5, "film_principal_strains": [0.0367, -0.0182], "angle_as_laid_between_film_shortest_in_plane_bond_and_face_shortest_repeat_degrees": 20.1, "k_mesh": [4, 2, 1], "electron_barrier_with_HSE06_edges_eV": null, "ceramic_HSE06_gap_on_its_mesh_eV": 3.39, "barrier_range_over_the_middle_atoms_eV": null, "barrier_definition": "The bulk's HSE06 conduction edge, lined up on the electrostatic potential at the slab's middle atoms, less the slab's r²SCAN+rVV10 Fermi level. The range is the span of those atoms' line-ups. That span is between single sites of a thin, relaxed slab, and isn't the mean's error. In 173 test designs the innermost atoms alone moved the mean by at most about 0.25 eV.", "bulk_HSE06_and_r2SCAN_edges_seconds_on_16_CPUs": 7, "structure_relaxed_by_PET_MAD": {"cell_angstrom": [[0.0, 5.904, 0.0], [-12.964, 0.0, 0.0], [0.0, 0.0, 26.905]], "elements": ["O", "O", "O", "O", "Ti", "Ti", "Ti", "Ti", "Ti", "Ti", "Ti", "Ti", "O", "O", "O", "O", "O", "O", "O", "O", "O", "O", "O", "O", "O", "O", "O", "O", "Ti", "Ti", "Ti", "Ti", "Ti", "Ti", "Ti", "Ti", "O", "O", "O", "O", "O", "O", "O", "O", "O", "O", "O", "O", "O", "O", "O", "O", "Ti", "Ti", "Ti", "Ti", "Ti", "Ti", "Ti", "Ti", "O", "O", "O", "O", "O", "O", "O", "O", "O", "O", "O", "O", "Be", "Be", "Be", "Be", "Be", "Be", "Be", "Be", "Be", "Be", "Be", "Be", "Be", "Be", "Be", "Be", "Be", "Be", "Be", "Be", "Be", "Be", "Be", "Be", "Be", "Be", "Be", "Be", "Be", "Be", "Be", "Be", "Be", "Be", "Be", "Be", "Be", "Be", "Be", "Be", "Be", "Be", "Be", "Be", "Be", "Be", "Be", "Be", "Be", "Be", "Be", "Be", "Be", "Be", "Be", "Be", "Be", "Be", "Be", "Be", "Be", "Be", "Be", "Be", "Be", "Be", "Be", "Be"], "positions_angstrom": [[-3.239, 0.01, 5.5], [-9.721, 0.01, 5.5], [-3.239, 2.961, 5.5], [-9.721, 2.961, 5.5], [-12.962, 0.002, 6.844], [-6.48, 0.002, 6.844], [-12.962, 2.954, 6.844], [-6.48, 2.954, 6.844], [-3.239, 1.492, 6.58], [-9.721, 1.492, 6.58], [-3.239, 4.443, 6.58], [-9.721, 4.443, 6.58], [-5.279, 1.484, 6.556], [-11.76, 1.484, 6.556], [-5.279, 4.436, 6.556], [-11.76, 4.436, 6.556], [-1.199, 1.484, 6.554], [-7.681, 1.484, 6.554], [-1.199, 4.436, 6.554], [-7.681, 4.436, 6.554], [-3.239, 0.001, 8.021], [-9.721, 0.001, 8.021], [-3.239, 2.953, 8.021], [-9.721, 2.953, 8.021], [-12.963, 0.002, 8.69], [-6.482, 0.002, 8.69], [-12.963, 2.953, 8.69], [-6.482, 2.953, 8.69], [-3.241, 0.0, 9.963], [-9.723, 0.0, 9.963], [-3.241, 2.952, 9.963], [-9.723, 2.952, 9.963], [0.0, 1.476, 9.963], [-6.482, 1.476, 9.963], [0.0, 4.428, 9.963], [-6.482, 4.428, 9.963], [-1.972, 1.476, 9.963], [-8.454, 1.476, 9.963], [-1.972, 4.428, 9.963], [-8.454, 4.428, 9.963], [-4.509, 1.476, 9.963], [-10.991, 1.476, 9.963], [-4.509, 4.428, 9.963], [-10.991, 4.428, 9.963], [-12.945, -0.005, 11.284], [-6.491, 0.003, 11.284], [-12.969, 2.964, 11.281], [-6.492, 2.942, 11.294], [-3.244, 5.997, 12.04], [-9.722, 5.889, 12.088], [-3.235, 2.878, 12.101], [-9.709, 2.953, 12.055], [-12.901, 0.029, 13.164], [-6.488, 0.007, 13.172], [-12.942, 2.938, 13.155], [-6.482, 2.93, 13.188], [-3.212, 1.491, 13.475], [-9.706, 1.44, 13.195], [-3.336, 4.477, 12.977], [-9.705, 4.356, 13.219], [-5.191, 1.445, 13.384], [-11.657, 1.529, 13.335], [-5.206, 4.408, 13.279], [-11.664, 4.427, 13.35], [-1.243, 1.442, 13.333], [-7.782, 1.469, 13.397], [-1.309, 4.474, 13.362], [-7.772, 4.443, 13.345], [-3.217, -0.474, 14.801], [-9.916, 0.317, 14.952], [-2.626, 3.035, 14.895], [-9.613, 3.068, 14.809], [-13.499, 6.186, 16.066], [-12.797, 4.117, 16.019], [-12.226, 7.937, 16.079], [-15.877, 6.437, 16.055], [-14.77, 4.484, 14.92], [-14.385, 8.266, 15.882], [-18.222, 6.945, 16.047], [-17.477, 4.837, 15.9], [-16.722, 8.572, 15.987], [-20.299, 7.287, 16.07], [-19.664, 5.195, 16.061], [-18.964, 8.992, 16.075], [-22.722, 7.642, 15.907], [-21.82, 5.633, 16.061], [-21.204, 3.418, 15.882], [-24.263, 5.858, 15.953], [-23.632, 3.647, 15.984], [-14.647, 6.99, 17.746], [-13.936, 4.893, 17.773], [-13.163, 8.734, 17.838], [-16.911, 7.327, 17.806], [-16.19, 5.231, 17.886], [-15.424, 9.065, 17.871], [-19.175, 7.725, 17.862], [-18.426, 5.632, 17.82], [-17.653, 3.548, 17.774], [-21.508, 8.038, 17.74], [-20.703, 5.986, 17.842], [-19.976, 3.892, 17.823], [-23.807, 8.359, 17.772], [-23.024, 6.298, 17.894], [-22.274, 4.226, 17.748], [-12.344, 6.642, 17.82], [-24.549, 4.571, 17.764], [-13.591, 6.2, 19.62], [-12.828, 4.116, 19.62], [-12.066, 7.936, 19.62], [-15.878, 6.547, 19.62], [-15.116, 4.463, 19.62], [-14.353, 8.283, 19.62], [-18.166, 6.894, 19.62], [-17.404, 4.811, 19.62], [-16.641, 8.631, 19.62], [-20.454, 7.242, 19.62], [-19.691, 5.158, 19.62], [-18.929, 8.978, 19.62], [-22.742, 7.589, 19.62], [-21.979, 5.505, 19.62], [-21.216, 3.422, 19.62], [-24.267, 5.852, 19.62], [-23.504, 3.769, 19.62], [-14.608, 7.01, 21.405], [-13.845, 4.926, 21.405], [-13.082, 8.746, 21.405], [-16.895, 7.357, 21.405], [-16.133, 5.274, 21.405], [-15.37, 9.094, 21.405], [-19.183, 7.705, 21.405], [-18.42, 5.621, 21.405], [-17.658, 3.537, 21.405], [-21.471, 8.052, 21.405], [-20.708, 5.968, 21.405], [-19.946, 3.885, 21.405], [-23.758, 8.399, 21.405], [-22.996, 6.316, 21.405], [-22.233, 4.232, 21.405], [-12.32, 6.663, 21.405], [-24.521, 4.579, 21.405]]}, "structure_relaxed_by_DFT": {"cell_angstrom": [[0.0, 5.904, 0.0], [-12.964, 0.0, 0.0], [0.0, 0.0, 40.0]], "elements": ["O", "O", "O", "O", "Ti", "Ti", "Ti", "Ti", "Ti", "Ti", "Ti", "Ti", "O", "O", "O", "O", "O", "O", "O", "O", "O", "O", "O", "O", "O", "O", "O", "O", "Ti", "Ti", "Ti", "Ti", "Ti", "Ti", "Ti", "Ti", "O", "O", "O", "O", "O", "O", "O", "O", "O", "O", "O", "O", "O", "O", "O", "O", "Ti", "Ti", "Ti", "Ti", "Ti", "Ti", "Ti", "Ti", "O", "O", "O", "O", "O", "O", "O", "O", "O", "O", "O", "O", "O", "O", "O", "O", "Ti", "Ti", "Ti", "Ti", "Ti", "Ti", "Ti", "Ti", "O", "O", "O", "O", "O", "O", "O", "O", "O", "O", "O", "O", "O", "O", "O", "O", "Ti", "Ti", "Ti", "Ti", "Ti", "Ti", "Ti", "Ti", "O", "O", "O", "O", "O", "O", "O", "O", "O", "O", "O", "O", "O", "O", "O", "O", "Ti", "Ti", "Ti", "Ti", "Ti", "Ti", "Ti", "Ti", "O", "O", "O", "O", "O", "O", "O", "O", "O", "O", "O", "O", "O", "O", "O", "O", "Ti", "Ti", "Ti", "Ti", "Ti", "Ti", "Ti", "Ti", "O", "O", "O", "O", "O", "O", "O", "O", "O", "O", "O", "O", "Be", "Be", "Be", "Be", "Be", "Be", "Be", "Be", "Be", "Be", "Be", "Be", "Be", "Be", "Be", "Be", "Be", "Be", "Be", "Be", "Be", "Be", "Be", "Be", "Be", "Be", "Be", "Be", "Be", "Be", "Be", "Be", "Be", "Be", "Be", "Be", "Be", "Be", "Be", "Be", "Be", "Be", "Be", "Be", "Be", "Be", "Be", "Be", "Be", "Be", "Be", "Be", "Be", "Be", "Be", "Be", "Be", "Be", "Be", "Be", "Be", "Be", "Be", "Be", "Be", "Be", "Be", "Be"], "positions_angstrom": [[-3.182, -0.102, 5.443], [-9.659, -0.102, 5.432], [-3.182, 2.85, 5.443], [-9.659, 2.85, 5.432], [0.062, -0.102, 6.946], [-6.42, -0.102, 6.955], [0.062, 2.85, 6.946], [-6.42, 2.85, 6.955], [-3.18, 1.374, 6.502], [-9.661, 1.374, 6.491], [-3.181, 4.326, 6.502], [-9.66, 4.326, 6.491], [-5.199, 1.374, 6.616], [-11.68, 1.374, 6.606], [-5.199, 4.326, 6.615], [-11.68, 4.326, 6.606], [-1.16, 1.374, 6.608], [-7.641, 1.374, 6.612], [-1.16, 4.326, 6.608], [-7.642, 4.326, 6.612], [-3.178, -0.102, 7.993], [-9.662, -0.102, 7.982], [-3.178, 2.85, 7.993], [-9.662, 2.85, 7.982], [0.039, -0.088, 21.81], [-6.427, -0.106, 21.841], [0.045, 2.871, 21.81], [-6.434, 2.876, 21.842], [-3.196, -0.067, 22.984], [-9.682, -0.098, 22.911], [-3.199, 2.859, 22.993], [-9.68, 2.853, 22.904], [0.043, 1.393, 23.002], [-6.441, 1.385, 23.046], [0.039, 4.345, 23.017], [-6.443, 4.337, 23.073], [-1.917, 1.398, 23.101], [-8.418, 1.377, 23.088], [-1.927, 4.346, 23.162], [-8.417, 4.332, 23.112], [-4.473, 1.398, 23.109], [-10.951, 1.381, 23.098], [-4.462, 4.343, 23.212], [-10.95, 4.331, 23.103], [0.062, -0.081, 24.384], [-6.47, -0.07, 24.419], [0.036, 2.876, 24.388], [-6.467, 2.84, 24.427], [-3.189, 0.046, 25.11], [-9.674, -0.119, 25.147], [-3.192, 2.794, 25.215], [-9.67, 2.814, 25.094], [0.091, -0.042, 26.207], [-6.472, -0.076, 26.274], [0.067, 2.86, 26.211], [-6.434, 2.847, 26.282], [-3.172, 1.4, 26.562], [-9.671, 1.312, 26.223], [-3.309, 4.419, 26.022], [-9.676, 4.221, 26.194], [-5.158, 1.364, 26.487], [-11.605, 1.452, 26.411], [-5.17, 4.342, 26.364], [-11.602, 4.356, 26.401], [-1.202, 1.37, 26.443], [-7.766, 1.395, 26.495], [-1.27, 4.41, 26.464], [-7.753, 4.349, 26.418], [-3.223, -0.534, 27.879], [-9.911, 0.339, 28.075], [-2.583, 2.991, 28.039], [-9.575, 3.125, 27.921], [3.292, -0.093, 18.525], [-3.197, -0.087, 18.564], [3.292, 2.855, 18.524], [-3.197, 2.857, 18.566], [0.047, -0.092, 19.77], [-6.434, -0.094, 19.809], [0.047, 2.861, 19.771], [-6.434, 2.859, 19.81], [3.288, 1.382, 19.698], [-3.195, 1.383, 19.751], [3.289, 4.334, 19.695], [-3.195, 4.336, 19.747], [1.32, 1.384, 19.819], [-5.169, 1.384, 19.851], [1.32, 4.337, 19.815], [-5.169, 4.335, 19.838], [-1.222, 1.386, 19.831], [-7.709, 1.382, 19.842], [-1.22, 4.336, 19.822], [-7.71, 4.335, 19.833], [3.28, -0.099, 21.079], [-3.197, -0.096, 21.122], [3.281, 2.859, 21.073], [-3.197, 2.876, 21.132], [6.538, -0.098, 15.296], [0.049, -0.097, 15.281], [6.538, 2.857, 15.296], [0.049, 2.857, 15.281], [3.294, -0.096, 16.399], [-3.189, -0.095, 16.43], [3.294, 2.855, 16.399], [-3.189, 2.856, 16.43], [6.534, 1.38, 16.59], [0.052, 1.381, 16.565], [6.534, 4.332, 16.593], [0.052, 4.332, 16.567], [4.563, 1.38, 16.541], [-1.918, 1.381, 16.56], [4.563, 4.332, 16.543], [-1.919, 4.333, 16.563], [2.022, 1.38, 16.536], [-4.46, 1.381, 16.561], [2.022, 4.332, 16.538], [-4.459, 4.333, 16.564], [6.529, -0.093, 17.859], [0.054, -0.093, 17.84], [6.528, 2.855, 17.859], [0.055, 2.856, 17.84], [9.778, -0.099, 12.007], [3.3, -0.099, 11.988], [9.778, 2.853, 12.007], [3.3, 2.852, 11.988], [6.538, -0.099, 13.385], [0.057, -0.099, 13.364], [6.539, 2.853, 13.385], [0.056, 2.853, 13.364], [9.779, 1.376, 13.18], [3.298, 1.376, 13.16], [9.779, 4.328, 13.18], [3.298, 4.328, 13.16], [7.801, 1.377, 13.296], [1.322, 1.377, 13.283], [7.801, 4.329, 13.295], [1.322, 4.329, 13.282], [5.274, 1.377, 13.29], [-1.207, 1.378, 13.283], [5.274, 4.329, 13.289], [-1.207, 4.329, 13.282], [9.78, -0.098, 14.562], [3.296, -0.098, 14.539], [9.78, 2.855, 14.562], [3.296, 2.854, 14.539], [13.022, -0.101, 8.74], [6.544, -0.101, 8.748], [13.022, 2.851, 8.74], [6.544, 2.851, 8.748], [9.783, -0.101, 9.812], [3.302, -0.101, 9.8], [9.783, 2.851, 9.812], [3.302, 2.851, 9.8], [13.024, 1.376, 10.131], [6.542, 1.376, 10.142], [13.024, 4.328, 10.132], [6.542, 4.328, 10.143], [11.067, 1.376, 9.996], [4.586, 1.376, 9.986], [11.067, 4.327, 9.996], [4.586, 4.327, 9.987], [8.499, 1.376, 9.996], [2.017, 1.375, 9.984], [8.499, 4.327, 9.996], [2.017, 4.327, 9.984], [13.026, -0.1, 11.308], [6.54, -0.1, 11.316], [13.026, 2.852, 11.308], [6.54, 2.852, 11.316], [-13.488, 6.16, 29.143], [-12.789, 4.097, 29.106], [-12.216, 7.93, 29.178], [-15.86, 6.375, 29.113], [-14.75, 4.425, 27.988], [-14.375, 8.23, 28.976], [-18.215, 6.941, 29.099], [-17.483, 4.827, 28.932], [-16.715, 8.551, 29.072], [-20.275, 7.278, 29.183], [-19.662, 5.201, 29.14], [-18.952, 8.988, 29.147], [-22.737, 7.67, 28.941], [-21.799, 5.691, 29.164], [-21.17, 3.411, 28.944], [-24.284, 5.856, 28.99], [-23.651, 3.646, 29.049], [-14.654, 6.968, 30.822], [-13.961, 4.874, 30.844], [-13.181, 8.732, 30.94], [-16.903, 7.303, 30.889], [-16.196, 5.204, 30.982], [-15.434, 9.044, 30.985], [-19.166, 7.716, 30.955], [-18.427, 5.627, 30.906], [-17.644, 3.537, 30.842], [-21.524, 8.006, 30.818], [-20.706, 5.974, 30.957], [-19.988, 3.872, 30.898], [-23.825, 8.35, 30.85], [-23.045, 6.27, 31.009], [-22.284, 4.214, 30.853], [-12.353, 6.644, 30.921], [-24.557, 4.587, 30.84], [-13.6, 6.188, 32.715], [-12.837, 4.104, 32.715], [-12.075, 7.924, 32.715], [-15.888, 6.535, 32.715], [-15.125, 4.452, 32.715], [-14.362, 8.272, 32.715], [-18.175, 6.883, 32.715], [-17.413, 4.799, 32.715], [-16.65, 8.619, 32.715], [-20.463, 7.23, 32.715], [-19.7, 5.146, 32.715], [-18.938, 8.966, 32.715], [-22.751, 7.577, 32.715], [-21.988, 5.494, 32.715], [-21.226, 3.41, 32.715], [-24.276, 5.841, 32.715], [-23.513, 3.757, 32.715], [-14.617, 6.998, 34.5], [-13.854, 4.915, 34.5], [-13.092, 8.735, 34.5], [-16.904, 7.346, 34.5], [-16.142, 5.262, 34.5], [-15.379, 9.082, 34.5], [-19.192, 7.693, 34.5], [-18.43, 5.609, 34.5], [-17.667, 3.526, 34.5], [-21.48, 8.04, 34.5], [-20.717, 5.957, 34.5], [-19.955, 3.873, 34.5], [-23.768, 8.388, 34.5], [-23.005, 6.304, 34.5], [-22.242, 4.22, 34.5], [-12.329, 6.651, 34.5], [-24.53, 4.568, 34.5]]}, "notes_on_the_results": {"warnings": ["The first layer has been pulled out of shape. For 1 of its 17 Be, the nearest atom of the film's other layers is 3.00 Å away, against 2.21 Å as it was laid. Parting the film just behind that layer wasn't calculated.", "The ceramic's top, from which the height is taken, is at its highest O, and 0.56 Å above the bare face's. Of the atoms in its outer 1 Å, 4 of 4 O have risen by 0.37 to 0.56 Å and 1 of 1 Ti has risen by 0.11 Å.", "The energies of rutile's (110) slabs swing between odd and even numbers of layers. The work to part is 1.11 J/m² on six layers and 1.29 on seven, and thicker slabs weren't tried under this film.", "By PET-MAD's energies of known phases, these two would react, by 0.42 eV an atom. This is their contact before any new phase has grown."], "why_null": "work_to_part_before_sides_relax_J_per_m2, work_to_part_by_PET_MAD_J_per_m2 and given_back_as_sides_relax_J_per_m2 weren't calculated for the slabs that give the work to part. Values of electron_barrier_with_HSE06_edges_eV and barrier_range_over_the_middle_atoms_eV that aren't known to be sound are left out."}, "run_times": ["search of a film's placings with PET-MAD (140 atoms): 151 s on 16 vCPUs (AMD EPYC).", "r²SCAN+rVV10 relaxation of a slab, 5 runs (68 to 140 atoms): 39 to 368 s each on 16 vCPUs (AMD EPYC, Intel Xeon).", "r²SCAN+rVV10 relaxation of a joined cell, 2 runs (212 to 236 atoms): 420 to 1,915 s each on 16 vCPUs (AMD EPYC, Intel Xeon).", "r²SCAN+rVV10 relaxation of a bare slab, 4 runs (144 to 168 atoms): 114 to 455 s each on 16 vCPUs (AMD EPYC, Intel Xeon).", "r²SCAN+rVV10 relaxation of a bare film in the DFT code, 4 runs (68 atoms): 15 to 35 s each on 16 vCPUs (AMD EPYC)."]}